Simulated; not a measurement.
{"formula": "Sc2Hf3TiN6", "space_group": "C2/m", "property": "electric field gradients and quadrupole couplings", "method": {"name": "r²SCAN", "program": "dft", "known_error": "In our tests on 74 crystals, 83 quadrupole couplings of various elements lay typically 10% from the measured ones, and within 25% four times in five, though small ones can be far off."}, "notes": ["The gradients are for atoms at rest. Vzz is the tensor's principal value of largest size. A coupling is the size of eQVzz/h, for the isotope's tabulated quadrupole moment Q (Stone, IAEA, INDC(NDS)-0833, 2021). A site's number counts its element's sites in the structure's order.", "Spin–orbit coupling is left out, which can move the gradients at and beside Hf. In our tests it moved some heavy elements' by next to nothing, and Bi's in Bi₂Se₃ by over half."], "caution": "Some of these results are doubtful; see the notes after them.", "structure": {"cell": {"a": 13.783, "b": 3.166, "c": 6.318, "beta": 103.02}, "sites": [["Sc", "4i", 0.3349, 0, 0.1699], ["Hf", "2a", 0, 0, 0], ["Hf", "4i", 0.3351, 0, 0.6638], ["Ti", "2c", 0, 0, 0.5], ["N", "4i", 0.1656, 0, 0.0865], ["N", "4i", 0.1663, 0, 0.582], ["N", "4i", 0.4994, 0, 0.7483]], "relaxed_in": "r²SCAN", "starting_structure": "a calculated one from the Alexandria database"}, "values": {"sites": {"Sc": {"Vzz_1e21_V_per_m2": 0.15, "asymmetry": 0.64, "Vzz_axis": "along a", "isotope": "45Sc", "quadrupole_coupling_size_MHz": 0.818, "highest_NQR_line_MHz": 0.168}, "Hf1": {"Vzz_1e21_V_per_m2": -7.55, "asymmetry": 0.1, "isotope": "177Hf", "quadrupole_coupling_size_MHz": 615, "highest_NQR_line_MHz": 132}, "Hf2": {"Vzz_1e21_V_per_m2": 4.15, "asymmetry": 0.13, "isotope": "177Hf", "quadrupole_coupling_size_MHz": 338, "highest_NQR_line_MHz": 72.3}, "Ti": {"Vzz_1e21_V_per_m2": -0.49, "asymmetry": 0.01, "isotope": "49Ti", "quadrupole_coupling_size_MHz": 2.91, "highest_NQR_line_MHz": 0.624}, "N1": {"Vzz_1e21_V_per_m2": -0.11, "asymmetry": 0.39, "isotope": "14N", "quadrupole_coupling_size_MHz": 0.053, "highest_NQR_line_MHz": 0.045}, "N2": {"Vzz_1e21_V_per_m2": 1.13, "asymmetry": 0.03, "isotope": "14N", "quadrupole_coupling_size_MHz": 0.556, "highest_NQR_line_MHz": 0.422}, "N3": {"Vzz_1e21_V_per_m2": -0.92, "asymmetry": 0.09, "isotope": "14N", "quadrupole_coupling_size_MHz": 0.453, "highest_NQR_line_MHz": 0.35}}}, "ground_state": {"method": "r²SCAN", "program": "dft", "energy_above_hull_meV_per_atom": 21, "magnetic_order": "none"}, "notes_on_the_results": {"notes": ["At Sc, a coarser mesh of k-points changes the gradient by 7%.", "At Hf1, Hf2, Ti, N1, N2 and N3, a coarser mesh of k-points may change the gradient by up to a quarter, or by 0.04 × 10²¹ V/m² where it is small."]}, "run_times": {"this_property": ["r²SCAN single point with electric field gradients, 2 runs (12 atoms): 17 s (756 k-points) and 28 s (1,440 k-points) on 16 vCPUs (AMD EPYC)."]}}